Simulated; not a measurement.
{"formula": "Y2Pd3AgAl4", "space_group": "P-4m2", "property": "plasma frequency and Fermi velocity", "method": {"name": "r²SCAN", "program": "The DFT code and BoltzTraP2 26.3.1", "known_error": "In our tests on 28 metals, its plasma frequencies missed the measured ones by 13% in the median and were mostly too high, most of all in the magnets Fe and FeSn, at 1.7 and 2.6 times the measured."}, "notes": ["BoltzTraP2 interpolated the bands from 702 irreducible k-points. The sums over the Fermi surface are at 300 K, without spin–orbit coupling. The plasma frequency is Drude's, unscreened. All electrons are taken to have one mean free path λ, which isn't calculated. Correlations that make electrons heavier are left out."], "values": {"plasma_frequency_eV": 5.07, "rms_fermi_velocity_1e5_m_per_s": 5.26, "resistivity_times_mean_free_path_1e-16_ohm_m2": 11.0, "lowest_plasma_frequency_eV": 3.81, "highest_plasma_frequency_eV": 5.59, "resistivity_times_mean_free_path_along_best_axis_1e-16_ohm_m2": 9.14, "resistivity_times_mean_free_path_along_worst_axis_1e-16_ohm_m2": 18.8}, "structure": {"cell": {"a": 4.221, "c": 10.513}, "sites": [["Y", "2g", 0, 0.5, 0.2569], ["Pd", "1a", 0, 0, 0], ["Pd", "2g", 0, 0.5, 0.632], ["Ag", "1b", 0.5, 0.5, 0], ["Al", "1c", 0.5, 0.5, 0.5], ["Al", "1d", 0, 0, 0.5], ["Al", "2g", 0, 0.5, 0.8643]], "relaxed_in": "r²SCAN", "starting_structure": "a calculated one from the Alexandria database"}, "ground_state": {"method": "r²SCAN", "program": "dft", "energy_above_hull_meV_per_atom": 65, "magnetic_order": "none"}, "notes_on_the_results": {"notes": ["The plasma frequency is 5.59 eV in the ab plane and 3.81 along c, with a root mean square of 5.07. On their own k-mesh, these sums have 0.66 states per eV and atom at the Fermi level.", "The resistivity times λ is 9.14 × 10⁻¹⁶ Ω m² in the ab plane and 18.8 along c, with a harmonic mean of 11.0."]}, "run_times": {"this_property": ["r²SCAN single point with band energies (10 atoms, 256 k-points, bands at 50 k-points): 23 s on 4 vCPUs (AMD EPYC).", "r²SCAN single point with band energies, 6 runs (10 atoms, 256 k-points): from 11 s (bands at 126 k-points) to 29 s (bands at 702 k-points) on 16 vCPUs (AMD EPYC), summing to 1.9 min.", "BoltzTraP2, band interpolation and Boltzmann transport, 4 runs (10 atoms, 10 bands): from 6 s (50 irreducible k-points) to 8 s (702 irreducible k-points) on 4 vCPUs (AMD EPYC), summing to 27 s.", "Together these used 33 vCPU-minutes."]}}